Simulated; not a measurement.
{"formula": "ZrSn2", "space_group": "Fddd", "property": "core-level binding energy in X-ray photoemission", "of": {"line": "Zr 3d5/2"}, "method": {"name": "HSE06 without the valence electrons' spin–orbit coupling, with a core electron lifted to the Fermi level on one atom in a supercell of 24 atoms, and the valence electrons relaxed (ΔSCF)", "program": "dft", "known_error": "In our tests without moments, this calculation in HSE06 put 15 measured lines of elements past Ti too low by 0.4 to 2.8 eV, so only differences between one element's crystals should be set against measurements."}, "notes": ["The energies are the calculation's own, with no measured line to set their scale. In the supercell, the DFT code's search for a lower state of the electrons was off. Satellites, vibrations and surfaces are left out."], "caution": "The crystal's structure or ground state is in some doubt; see the notes after the results.", "values": {"binding_energy_from_the_fermi_level_eV": 178.28, "counted_from": "the Fermi level"}, "structure": {"origin_choice": 2, "cell": {"a": 5.692, "b": 9.658, "c": 9.952}, "sites": [["Zr", "8a", 0.125, 0.125, 0.125], ["Sn", "16f", 0.125, 0.456, 0.125]], "relaxed_in": "r²SCAN", "starting_structure": "a calculated one from the Materials Project"}, "ground_state": {"method": "r²SCAN", "program": "dft", "energy_above_hull_meV_per_atom": 0, "magnetic_order": "none"}, "notes_on_the_results": {"notes": ["The same calculation in plain r²SCAN gives 179.62 eV. Part of that difference is the core's own, and alike in all of the element's crystals.", "The remaining notes are on the crystal's structure and ground state.", "Learned potentials relaxed some other structures of this formula and put them higher, and DFT didn't calculate them, so one may still be lower."]}, "run_times": {"this_property": ["HSE06 single point (6 atoms, 192 k-points): 46 s on 16 vCPUs (AMD EPYC).", "HSE06 ΔSCF core-level binding energy from a ground state and a spin-polarised core-hole run (24 atoms, 48 k-points): 13 min on 32 vCPUs (AMD EPYC).", "r²SCAN single point (6 atoms, 192 k-points): 7 s on 4 vCPUs (AMD EPYC).", "r²SCAN ΔSCF core-level binding energy from a ground state and a spin-polarised core-hole run (24 atoms, 48 k-points): 58 s on 16 vCPUs (AMD EPYC).", "Together these used 7.4 vCPU-hours."]}}